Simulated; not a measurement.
{"formula": "BaYAu2Sb2", "space_group": "P-3m1", "property": "Bader charges", "method": {"name": "r²SCAN+rVV10, with Bader's analysis of the density", "program": "our DFT code", "known_error": "In our tests on over 100 crystals, our DFT code's and VASP's mean charges of an element differed by 0.01 e in the median, and by about 0.3 e at most, in perchlorates, where our DFT code's match a calculation with all the electrons."}, "notes": ["A Bader charge is not an oxidation state: in a salt it's usually smaller, and in an alloy it also counts how the atoms share the space.", "Our own script averages the atoms' charges, and gives any maximum of the density on a bond between two like atoms of a non-metal or metalloid to those atoms.", "Electrons between the atoms, as in an electride, count as an atom's unless the density has a maximum there.", "The values leave out spin–orbit coupling."], "values": {"mean_charges_e": {"Ba": 1.3, "Y": 1.78, "Au": -1.07, "Sb": -0.47}, "mean_basin_volumes_Å3": {"Ba": 28.4, "Y": 16.0, "Au": 28.3, "Sb": 31.2}}, "structure": {"cell": {"a": 4.624, "c": 8.828}, "sites": [["Ba", "1a", 0, 0, 0], ["Y", "1b", 0, 0, 0.5], ["Au", "2d", "1/3", "2/3", 0.3167], ["Sb", "2d", "1/3", "2/3", 0.7398]], "relaxed_in": "r²SCAN+rVV10", "starting_structure": "a calculated one from the Alexandria database"}, "ground_state": {"method": "r²SCAN+rVV10", "program": "our DFT code", "energy_above_hull_meV_per_atom": 65, "magnetic_order": "none"}, "run_times": {"this_property": ["Our DFT code, r²SCAN+rVV10 single point with Bader charges (6 atoms, 648 k-points): 23 s on 4 vCPUs (AMD EPYC)."]}}